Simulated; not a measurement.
{"formula": "SrCa3Mg", "space_group": "Pm-3m", "property": "Bader charges", "method": {"name": "r²SCAN, with Bader's analysis of the density", "program": "our DFT code", "known_error": "In our tests on over 100 crystals, our DFT code's and VASP's mean charges of an element differed by 0.01 e in the median, and by about 0.3 e at most, in perchlorates, where our DFT code's match a calculation with all the electrons."}, "notes": ["Sites are numbered by element in the order of the structure's list, and are given only where an element's atoms differ by 0.05 e or more.", "A Bader charge is not an oxidation state: in a salt it's usually smaller, and in an alloy it also counts how the atoms share the space.", "Our own script averages the atoms' charges, and gives any maximum of the density on a bond between two like atoms of a non-metal or metalloid to those atoms.", "Electrons between the atoms, as in an electride, count as an atom's unless the density has a maximum there."], "caution": "The crystal's structure or ground state is in some doubt; see the notes after the results.", "values": {"mean_charges_e": {"Sr": 0.9, "Ca": 0.68, "Mg": -2.94}, "charges_of_unlike_sites_e": {"Ca1": -0.78, "Ca2": 0.86}, "mean_basin_volumes_Å3": {"Sr": 31.3, "Ca": 31.1, "Mg": 80.9}}, "structure": {"cell": {"a": 8.51}, "sites": [["Sr", "3c", 0, 0.5, 0.5], ["Ca", "1b", 0.5, 0.5, 0.5], ["Ca", "8g", 0.2218, 0.2218, 0.2218], ["Mg", "3d", 0.5, 0, 0]], "relaxed_in": "r²SCAN", "starting_structure": "a calculated one from the Alexandria database"}, "ground_state": {"method": "r²SCAN", "program": "our DFT code", "energy_above_hull_meV_per_atom": 80, "magnetic_order": "ferromagnetic"}, "notes_on_the_results": {"notes": ["The remaining notes are on the crystal's structure and ground state.", "DFT often gives a metal weak moments that the real one lacks, so this one's may not be real."]}, "run_times": {"this_property": ["Our DFT code, r²SCAN single point with Bader charges, 2 runs (15 atoms, 128 k-points, spin-polarised): 31 to 56 s each on 16 vCPUs (AMD EPYC)."]}}